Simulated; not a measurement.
{"formula": "CdO", "space_group": "P6_3mc", "property": "orbital make-up of the electronic states", "method": {"name": "r²SCAN, with Löwdin's projections of the states", "program": "our DFT code", "known_error": "In our tests on 61 crystals, our DFT code and VASP agreed within 0.05 eV on a centre and 1 point on a share nine times in ten, but another choice of orbitals often changes a share by 10 to 60% of itself, and typically moves a centre by 0.1 eV, or by 0.3 for an early metal's d and 0.7 for a metal's p."}, "notes": ["Our DFT code projects the states on free atoms' orbitals, made orthogonal by Löwdin's method, and our own script averages over energy, so counts and shares are approximate.", "A shell's centre is the mean energy of the middle 80% of its filled states, over all its element's atoms, and its marks are the means around their 10% and 90% points. Its count includes its share of the bonds, so a formally empty shell has one too.", "What a shell has below the lowest energy that is counted, as in the 2s bands of N, O and F, is left out, so its count can be short.", "In our tests against measurement (in arXiv:1505.05245 and arXiv:2007.11150), r²SCAN put the d states of Zn and Cd 1.6 to 3.2 eV too high.", "Energies are from the valence-band top, and states are counted down to −12 eV, or −17 for Cd 4d. A shell may have gaps between its marks, so its centre is a mean and needn't be a level. Weight in a distant band can pull a mark far out, and the centre too.", "The shares of the highest filled and the lowest empty state are means over any states that are degenerate with them. Those within 0.3 eV can differ, since a flatter band nearby can outweigh that state.", "The remaining notes are on the crystal's structure and ground state.", "The gap of an oxide of Zn, Cd, In or tetravalent Sn in r²SCAN is often half the real one."], "caution": "Some of these results are doubtful; see the notes after them.", "values": {"filled_shells": {"Cd 4d": {"electrons_per_atom": 9.9, "centre_eV": -6.51, "lower_mark_eV": -7.1, "upper_mark_eV": -5.0}, "O 2p": {"electrons_per_atom": 5.3, "centre_eV": -1.97, "lower_mark_eV": -5.6, "upper_mark_eV": -0.6}}, "shares_within_0.3_eV_of_the_valence_band_top_percent": {"O 2p": 85, "Cd 4d": 13, "the rest": 2}, "shares_within_0.3_eV_of_the_conduction_band_bottom_percent": {"O 2p": 19, "Cd 4d": 2, "the rest": 79}, "shares_of_the_highest_filled_state_percent": {"O 2p": 85, "Cd 4d": 14, "the rest": 1}, "shares_of_the_lowest_empty_state_percent": {"O 2p": 2, "the rest": 97}}, "structure": {"cell": {"a": 3.608, "c": 11.568}, "sites": [["Cd", "2a", 0, 0, 0], ["Cd", "2b", "1/3", "2/3", 0.2503], ["O", "2a", 0, 0, 0.1909], ["O", "2b", "1/3", "2/3", 0.4404]], "relaxed_in": "r²SCAN", "starting_structure": "a calculated one from the Alexandria database"}, "ground_state": {"method": "r²SCAN", "program": "our DFT code", "energy_above_hull_meV_per_atom": 87, "magnetic_order": "none"}, "notes_on_the_results": {"notes": ["At the conduction-band bottom the band is so light that few k-points lie near it, so the shares within 0.3 eV of it may be off by 10 points.", "The rest of the states lies in shells that aren't named, such as most elements' outer s, or in no orbital, as between the atoms. At the conduction-band bottom it is so large that the named shells are a poor description. Most metals' empty p shells aren't projected on, so their neighbours' counts and shares take in part of that weight.", "The remaining notes are on the crystal's structure and ground state.", "The crystal lies 87 meV per atom above another structure of this formula, a measured one (COD 9006671) in space group Fm-3m."]}, "run_times": {"this_property": ["Our DFT code, r²SCAN single point with density of states (8 atoms, 243 k-points, 1,620-point k-mesh for the density of states): 29 s on 4 vCPUs (AMD EPYC)."]}}